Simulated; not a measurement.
{"formula": "MnZrSe3", "space_group": "P2_1/m", "property": "magnetocrystalline anisotropy and orbital moments", "method": {"name": "r²SCAN with spin–orbit coupling, in the projected form, by second variation", "program": "dft", "known_error": "On insulators with first-row d³ or high-spin d⁵ ions in our tests, it missed the measured anisotropy by up to 0.35 meV per magnetic atom. On eight of those in the DFT code, second variation missed by up to 0.13 meV, which was half of that crystal's measured value, and gave the wrong sign for one with a tiny anisotropy. r²SCAN has no unique form for spins that can tilt. On 60 random magnets with small cells, in the DFT code but with older PAW data and coarser k-meshes, the spin–orbit part in its multicollinear form, which we trust less, differed from the projected form's by a median of 21%, and had the other sign for 6. In the projected form, second variation came within 10% of self-consistent runs for 56 of the 58 of those that had both."}, "notes": ["These values belong to the calculated collinear order, which may well not be the real one, and another order would have others.", "In the calculated order, spins are opposed in all of the Mn–Mn pairs at 3.43 Å and in none at 3.81 Å. The real crystal's pattern can be another.", "The anisotropy is for 0 K, and includes the dipolar energy. We haven't tested the orbital moments against measurements.", "The remaining notes are on the crystal's structure and ground state.", "A non-collinear magnetic order, of which none was calculated, may be lower.", "Without a U, the gap in r²SCAN+rVV10 of a compound with moments on an open d shell can be several times too narrow.", "r²SCAN+rVV10 can choose the wrong magnetic order, or give one to a crystal that really has none."], "caution": "Some of these results are doubtful; see the notes after them.", "structure": {"cell": {"a": 6.672, "b": 3.812, "c": 9.355, "beta": 101.24}, "sites": [["Mn", "2e", 0.2052, 0.25, 0.4767], ["Zr", "2e", 0.358, 0.25, 0.8348], ["Se", "2e", -0.0184, 0.25, 0.6782], ["Se", "2e", 0.5347, 0.25, 0.3462], ["Se", "2e", 0.7429, 0.25, -0.007]], "relaxed_in": "r²SCAN+rVV10", "starting_structure": "a calculated one from the Alexandria database"}, "values": {"anisotropy_constant_MJ_per_m3": 0.053, "anisotropy_energy_meV_per_magnetic_atom": 0.039, "easy_axis": "[1 0 0.32]", "hard_axis": "b", "direction_is_clear_of_the_known_error": false, "orbital_moments_μB": {"spins along [1 0 0.32]": {"Mn": 0.017, "Zr": 0.001}, "spins along [−0.39 0 1]": {"Mn": 0.013, "Zr": -0.004}}}, "ground_state": {"method": "r²SCAN+rVV10", "program": "dft", "energy_above_hull_meV_per_atom": 39, "magnetic_order": "antiferromagnetic"}, "notes_on_the_results": {"notes": ["Spin–orbit coupling is added to the collinear state by second variation. In r²SCAN the spin moments within atomic spheres are Mn ±4.25 μB. Without spin–orbit coupling, and on a rough k-mesh, the gap is about 0.4 eV.", "The easiest direction comes out as [1 0 0.32]. Spins along [−0.39 0 1] cost 0.0387 meV per magnetic atom more, and along b, the hardest, 0.0518. The barrier between the first two is K = 0.053 MJ/m³, to within about 0.035 from the k-points and their smearing. K is too near its error, so which direction is easier isn't settled.", "In meV per magnetic atom, the energy along [−0.39 0 1] less that along [1 0 0.32] is made of +0.071 from spin–orbit coupling in second variation and −0.032 from the dipolar fields between the atoms (without a sample's shape). Half the change in each element's spin–orbit energy is Mn +0.071, Zr +0.010, Se −0.011. That splits what two elements cause together equally between them, and would add up to the first part if second order were exact.", "Orbital moments are means over a site's atoms, projected on orthogonalised (Löwdin) atomic orbitals, in second variation, and positive where parallel to the atom's spin.", "The dipolar part is summed over the spin density of the run without spin–orbit coupling. It leaves out each atom's field on itself, taking an atom to be all the points that lie nearest to it. With touching spheres as the atoms, it would be −0.031 meV per magnetic atom, in place of −0.032.", "In its projected form, r²SCAN sees the spin density only along the direction that is being tested, so a tilt of the spins away from that direction has no exchange field.", "The finest k-mesh has 576 points, with a smearing of 0.05 eV. The directions are compared by their free energies at that smearing. The PAW data and the cutoff, of 528 eV, are the defaults of the DFT code.", "The remaining notes are on the crystal's structure and ground state.", "The crystal's relaxation moved far from the starting structure."]}, "run_times": {"this_property": ["r²SCAN single point (10 atoms, 72 k-points, spin-polarised): 26 s on 4 vCPUs (Intel Xeon).", "NumPy and SciPy, dipolar sum over the spin density: 7 s on 4 vCPUs (Intel Xeon).", "r²SCAN single point with force-theorem magnetic anisotropy, continued from the converged state (10 atoms, 72 k-points, 576-point k-mesh for the non-self-consistent bands, spin-polarised): 4.9 min on 4 vCPUs (Intel Xeon).", "Together these used 22 vCPU-minutes."]}}